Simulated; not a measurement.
{"series": "A molecule breaks one of a surface atom's bonds (the proton's relay: H₂O; the surface: Si(100)-(2×1), with one OH and one H on each dimer, and every OH on the same side of the row; the site: 1; the bond: to *Si (a back bond); the atom's end groups: (OH); the atom's bonds to the solid: 3)", "what_changes": "the etchant", "about": "These values are gathered from the members' own records, and the series may have further members that aren't given here. A pair of members is compared in the methods that have both. The methods disagree on it if two put it in opposite orders, each by more than any stated margin, and it's otherwise too close to tell if one is within that margin. Signs are counted likewise. A percentage is null where the mean size is within the margin. Agreement between methods doesn't show that they're right.", "quantities": [{"quantity": "the barrier from the lowest earlier minimum on the surface to the saddle, in eV", "methods_and_checks": [{"for": ["HF"], "about": "Plane-wave PAW DFT on slabs in the DFT code, with no zero-point terms. A learned potential proposed the structures, r²SCAN+rVV10 converged them, and any other method is a single point on those. Where 17 saddles from the same search were set against experiments, mostly for small molecules on silicon and metals, r²SCAN+rVV10's energy from the gas was off by 0.38 eV on average (70% of their mean size), and too low in 16. Against seven measured activation energies of eliminations from silanes, halodisilanes and germanes in the gas, r²SCAN+rVV10 with zero-point terms was off by 0.18 eV on average (8%), and missed our mark on the changes between like reactions (0.28 eV off, or about 100% of their mean size). On those molecules ωB97M-V (7%) and CCSD(T) (5%) met our marks. The highest step of one atom's removal didn't predict the measured activation energies of eight whole etches of Si and SiO₂, and missed our mark. Three of those, all by halogens or their atoms, had a stage for which no path to a stable product was found, and the other five were off by 0.8 eV on average (about 80%). RPBE has no dispersion term, so can put a state that dispersion binds, as it does a large adsorbed molecule, far too high. The methods' agreement is therefore also counted without it."}, {"for": ["H₂O"], "about": "Plane-wave PAW DFT on slabs in the DFT code, with no zero-point terms. A learned potential proposed the structures, r²SCAN+rVV10 converged them, and any other method is a single point on those. Where 17 saddles from the same search were set against experiments, mostly for small molecules on silicon and metals, r²SCAN+rVV10's energy from the gas was off by 0.38 eV on average (70% of their mean size), and too low in 16. Against seven measured activation energies of eliminations from silanes, halodisilanes and germanes in the gas, r²SCAN+rVV10 with zero-point terms was off by 0.18 eV on average (8%), and missed our mark on the changes between like reactions (0.28 eV off, or about 100% of their mean size). On those molecules ωB97M-V (7%) and CCSD(T) (5%) met our marks. The highest step of one atom's removal didn't predict the measured activation energies of eight whole etches of Si and SiO₂, and missed our mark. Three of those, all by halogens or their atoms, had a stage for which no path to a stable product was found, and the other five were off by 0.8 eV on average (about 80%). RPBE has no dispersion term, so can put a state that dispersion binds, as it does a large adsorbed molecule, far too high. The methods' agreement is therefore also counted without it. A value “on a cluster” is a hybrid's on the slab, corrected to the named method on a cluster that is cut from it, and so isn't independent of that hybrid's."}], "members": [{"member": "HF", "note": "A proton is held on the way by the surface's own O, so the surface helps this path as a base or a relay would. ", "r²SCAN+rVV10": 1.46, "HSE06-D3(BJ)": 1.61, "rev-vdW-DF2": 1.48, "RPBE": 1.75, "ωB97M-V": 1.49}, {"member": "H₂O", "note": "Its own record lists a doubt.", "r²SCAN+rVV10": 1.71, "CCSD(T) on a cluster": 1.93, "HSE06-D3(BJ)": 1.89, "rev-vdW-DF2": 1.7, "RPBE": 2.02, "ωB97M-V": 1.81}], "agreement": {"margin": 0.03, "all methods but RPBE and CCSD(T) on a cluster": {"on_each_member's_sign": {"agree": 2, "disagree": 0}, "on_each_pair's_order": {"agree": 1, "disagree": 0}}, "all methods": {"on_each_member's_sign": {"agree": 2, "disagree": 0}, "on_each_pair's_order": {"agree": 1, "disagree": 0}}, "HSE06-D3(BJ) against r²SCAN+rVV10": {"on_each_member's_sign": {"agree": 2, "disagree": 0}, "on_each_pair's_order": {"agree": 1, "disagree": 0}, "mean_difference": 0.165, "mean_absolute_difference_as_percent_of_the_mean_size": 10.4, "mean_absolute_difference_in_changes_between_members_as_percent_of_their_mean_size": 12.0}, "rev-vdW-DF2 against r²SCAN+rVV10": {"on_each_member's_sign": {"agree": 2, "disagree": 0}, "on_each_pair's_order": {"agree": 1, "disagree": 0}, "mean_difference": 0.005, "mean_absolute_difference_as_percent_of_the_mean_size": 0.9, "mean_absolute_difference_in_changes_between_members_as_percent_of_their_mean_size": 12.0}, "ωB97M-V against r²SCAN+rVV10": {"on_each_member's_sign": {"agree": 2, "disagree": 0}, "on_each_pair's_order": {"agree": 1, "disagree": 0}, "mean_difference": 0.065, "mean_absolute_difference_as_percent_of_the_mean_size": 4.1, "mean_absolute_difference_in_changes_between_members_as_percent_of_their_mean_size": 28.0}, "RPBE against r²SCAN+rVV10": {"on_each_member's_sign": {"agree": 2, "disagree": 0}, "on_each_pair's_order": {"agree": 1, "disagree": 0}, "mean_difference": 0.3, "mean_absolute_difference_as_percent_of_the_mean_size": 18.9, "mean_absolute_difference_in_changes_between_members_as_percent_of_their_mean_size": 8.0}}}, {"quantity": "the largest rise on the whole way from the reactants to the products, any desorption included, in eV", "methods_and_checks": [{"for": ["HF"], "about": "Plane-wave PAW DFT on slabs in the DFT code, with no zero-point terms. A learned potential proposed the structures, r²SCAN+rVV10 converged them, and any other method is a single point on those. Where 17 saddles from the same search were set against experiments, mostly for small molecules on silicon and metals, r²SCAN+rVV10's energy from the gas was off by 0.38 eV on average (70% of their mean size), and too low in 16. Against seven measured activation energies of eliminations from silanes, halodisilanes and germanes in the gas, r²SCAN+rVV10 with zero-point terms was off by 0.18 eV on average (8%), and missed our mark on the changes between like reactions (0.28 eV off, or about 100% of their mean size). On those molecules ωB97M-V (7%) and CCSD(T) (5%) met our marks. The highest step of one atom's removal didn't predict the measured activation energies of eight whole etches of Si and SiO₂, and missed our mark. Three of those, all by halogens or their atoms, had a stage for which no path to a stable product was found, and the other five were off by 0.8 eV on average (about 80%). RPBE has no dispersion term, so can put a state that dispersion binds, as it does a large adsorbed molecule, far too high. The methods' agreement is therefore also counted without it."}, {"for": ["H₂O"], "about": "Plane-wave PAW DFT on slabs in the DFT code, with no zero-point terms. A learned potential proposed the structures, r²SCAN+rVV10 converged them, and any other method is a single point on those. Where 17 saddles from the same search were set against experiments, mostly for small molecules on silicon and metals, r²SCAN+rVV10's energy from the gas was off by 0.38 eV on average (70% of their mean size), and too low in 16. Against seven measured activation energies of eliminations from silanes, halodisilanes and germanes in the gas, r²SCAN+rVV10 with zero-point terms was off by 0.18 eV on average (8%), and missed our mark on the changes between like reactions (0.28 eV off, or about 100% of their mean size). On those molecules ωB97M-V (7%) and CCSD(T) (5%) met our marks. The highest step of one atom's removal didn't predict the measured activation energies of eight whole etches of Si and SiO₂, and missed our mark. Three of those, all by halogens or their atoms, had a stage for which no path to a stable product was found, and the other five were off by 0.8 eV on average (about 80%). RPBE has no dispersion term, so can put a state that dispersion binds, as it does a large adsorbed molecule, far too high. The methods' agreement is therefore also counted without it. A value “on a cluster” is a hybrid's on the slab, corrected to the named method on a cluster that is cut from it, and so isn't independent of that hybrid's."}], "members": [{"member": "HF", "note": "A proton is held on the way by the surface's own O, so the surface helps this path as a base or a relay would. ", "r²SCAN+rVV10": 1.46, "HSE06-D3(BJ)": 1.61, "rev-vdW-DF2": 1.48, "RPBE": 1.75, "ωB97M-V": 1.49}, {"member": "H₂O", "note": "Its own record lists a doubt.", "r²SCAN+rVV10": 1.71, "CCSD(T) on a cluster": 1.93, "HSE06-D3(BJ)": 1.89, "rev-vdW-DF2": 1.7, "RPBE": 2.02, "ωB97M-V": 1.81}], "agreement": {"margin": 0.03, "all methods but RPBE and CCSD(T) on a cluster": {"on_each_member's_sign": {"agree": 2, "disagree": 0}, "on_each_pair's_order": {"agree": 1, "disagree": 0}}, "all methods": {"on_each_member's_sign": {"agree": 2, "disagree": 0}, "on_each_pair's_order": {"agree": 1, "disagree": 0}}, "HSE06-D3(BJ) against r²SCAN+rVV10": {"on_each_member's_sign": {"agree": 2, "disagree": 0}, "on_each_pair's_order": {"agree": 1, "disagree": 0}, "mean_difference": 0.165, "mean_absolute_difference_as_percent_of_the_mean_size": 10.4, "mean_absolute_difference_in_changes_between_members_as_percent_of_their_mean_size": 12.0}, "rev-vdW-DF2 against r²SCAN+rVV10": {"on_each_member's_sign": {"agree": 2, "disagree": 0}, "on_each_pair's_order": {"agree": 1, "disagree": 0}, "mean_difference": 0.005, "mean_absolute_difference_as_percent_of_the_mean_size": 0.9, "mean_absolute_difference_in_changes_between_members_as_percent_of_their_mean_size": 12.0}, "ωB97M-V against r²SCAN+rVV10": {"on_each_member's_sign": {"agree": 2, "disagree": 0}, "on_each_pair's_order": {"agree": 1, "disagree": 0}, "mean_difference": 0.065, "mean_absolute_difference_as_percent_of_the_mean_size": 4.1, "mean_absolute_difference_in_changes_between_members_as_percent_of_their_mean_size": 28.0}, "RPBE against r²SCAN+rVV10": {"on_each_member's_sign": {"agree": 2, "disagree": 0}, "on_each_pair's_order": {"agree": 1, "disagree": 0}, "mean_difference": 0.3, "mean_absolute_difference_as_percent_of_the_mean_size": 18.9, "mean_absolute_difference_in_changes_between_members_as_percent_of_their_mean_size": 8.0}}}, {"quantity": "the saddle's energy from the gas, in eV", "methods_and_checks": [{"for": ["HF"], "about": "Plane-wave PAW DFT on slabs in the DFT code, with no zero-point terms. A learned potential proposed the structures, r²SCAN+rVV10 converged them, and any other method is a single point on those. Where 17 saddles from the same search were set against experiments, mostly for small molecules on silicon and metals, r²SCAN+rVV10's energy from the gas was off by 0.38 eV on average (70% of their mean size), and too low in 16. Against seven measured activation energies of eliminations from silanes, halodisilanes and germanes in the gas, r²SCAN+rVV10 with zero-point terms was off by 0.18 eV on average (8%), and missed our mark on the changes between like reactions (0.28 eV off, or about 100% of their mean size). On those molecules ωB97M-V (7%) and CCSD(T) (5%) met our marks. The highest step of one atom's removal didn't predict the measured activation energies of eight whole etches of Si and SiO₂, and missed our mark. Three of those, all by halogens or their atoms, had a stage for which no path to a stable product was found, and the other five were off by 0.8 eV on average (about 80%). RPBE has no dispersion term, so can put a state that dispersion binds, as it does a large adsorbed molecule, far too high. The methods' agreement is therefore also counted without it."}, {"for": ["H₂O"], "about": "Plane-wave PAW DFT on slabs in the DFT code, with no zero-point terms. A learned potential proposed the structures, r²SCAN+rVV10 converged them, and any other method is a single point on those. Where 17 saddles from the same search were set against experiments, mostly for small molecules on silicon and metals, r²SCAN+rVV10's energy from the gas was off by 0.38 eV on average (70% of their mean size), and too low in 16. Against seven measured activation energies of eliminations from silanes, halodisilanes and germanes in the gas, r²SCAN+rVV10 with zero-point terms was off by 0.18 eV on average (8%), and missed our mark on the changes between like reactions (0.28 eV off, or about 100% of their mean size). On those molecules ωB97M-V (7%) and CCSD(T) (5%) met our marks. The highest step of one atom's removal didn't predict the measured activation energies of eight whole etches of Si and SiO₂, and missed our mark. Three of those, all by halogens or their atoms, had a stage for which no path to a stable product was found, and the other five were off by 0.8 eV on average (about 80%). RPBE has no dispersion term, so can put a state that dispersion binds, as it does a large adsorbed molecule, far too high. The methods' agreement is therefore also counted without it. A value “on a cluster” is a hybrid's on the slab, corrected to the named method on a cluster that is cut from it, and so isn't independent of that hybrid's."}], "members": [{"member": "HF", "note": "A proton is held on the way by the surface's own O, so the surface helps this path as a base or a relay would. ", "r²SCAN+rVV10": -0.02, "HSE06-D3(BJ)": 0.24, "rev-vdW-DF2": 0.09, "RPBE": 1.08, "ωB97M-V": 0.18}, {"member": "H₂O", "note": "Its own record lists a doubt.", "r²SCAN+rVV10": 0.35, "CCSD(T) on a cluster": 0.73, "HSE06-D3(BJ)": 0.59, "rev-vdW-DF2": 0.43, "RPBE": 1.48, "ωB97M-V": 0.6}], "agreement": {"margin": 0.03, "all methods but RPBE and CCSD(T) on a cluster": {"on_each_member's_sign": {"agree": 1, "disagree": 0, "too_close_to_tell": 1}, "on_each_pair's_order": {"agree": 1, "disagree": 0}}, "all methods": {"on_each_member's_sign": {"agree": 1, "disagree": 0, "too_close_to_tell": 1}, "on_each_pair's_order": {"agree": 1, "disagree": 0}}, "HSE06-D3(BJ) against r²SCAN+rVV10": {"on_each_member's_sign": {"agree": 1, "disagree": 0, "too_close_to_tell": 1}, "on_each_pair's_order": {"agree": 1, "disagree": 0}, "mean_difference": 0.25, "mean_absolute_difference_as_percent_of_the_mean_size": 135.1, "mean_absolute_difference_in_changes_between_members_as_percent_of_their_mean_size": 5.4}, "rev-vdW-DF2 against r²SCAN+rVV10": {"on_each_member's_sign": {"agree": 1, "disagree": 0, "too_close_to_tell": 1}, "on_each_pair's_order": {"agree": 1, "disagree": 0}, "mean_difference": 0.095, "mean_absolute_difference_as_percent_of_the_mean_size": 51.4, "mean_absolute_difference_in_changes_between_members_as_percent_of_their_mean_size": 8.1}, "ωB97M-V against r²SCAN+rVV10": {"on_each_member's_sign": {"agree": 1, "disagree": 0, "too_close_to_tell": 1}, "on_each_pair's_order": {"agree": 1, "disagree": 0}, "mean_difference": 0.225, "mean_absolute_difference_as_percent_of_the_mean_size": 121.6, "mean_absolute_difference_in_changes_between_members_as_percent_of_their_mean_size": 13.5}, "RPBE against r²SCAN+rVV10": {"on_each_member's_sign": {"agree": 1, "disagree": 0, "too_close_to_tell": 1}, "on_each_pair's_order": {"agree": 1, "disagree": 0}, "mean_difference": 1.11, "mean_absolute_difference_as_percent_of_the_mean_size": 602.7, "mean_absolute_difference_in_changes_between_members_as_percent_of_their_mean_size": 8.1}}}, {"quantity": "the adsorption energy, in eV", "methods_and_checks": [{"for": ["HF"], "about": "Plane-wave PAW DFT on slabs in the DFT code, with no zero-point terms. A learned potential proposed the structures, r²SCAN+rVV10 converged them, and any other method is a single point on those. Where 17 saddles from the same search were set against experiments, mostly for small molecules on silicon and metals, r²SCAN+rVV10's energy from the gas was off by 0.38 eV on average (70% of their mean size), and too low in 16. Against seven measured activation energies of eliminations from silanes, halodisilanes and germanes in the gas, r²SCAN+rVV10 with zero-point terms was off by 0.18 eV on average (8%), and missed our mark on the changes between like reactions (0.28 eV off, or about 100% of their mean size). On those molecules ωB97M-V (7%) and CCSD(T) (5%) met our marks. The highest step of one atom's removal didn't predict the measured activation energies of eight whole etches of Si and SiO₂, and missed our mark. Three of those, all by halogens or their atoms, had a stage for which no path to a stable product was found, and the other five were off by 0.8 eV on average (about 80%). RPBE has no dispersion term, so can put a state that dispersion binds, as it does a large adsorbed molecule, far too high. The methods' agreement is therefore also counted without it."}, {"for": ["H₂O"], "about": "Plane-wave PAW DFT on slabs in the DFT code, with no zero-point terms. A learned potential proposed the structures, r²SCAN+rVV10 converged them, and any other method is a single point on those. Where 17 saddles from the same search were set against experiments, mostly for small molecules on silicon and metals, r²SCAN+rVV10's energy from the gas was off by 0.38 eV on average (70% of their mean size), and too low in 16. Against seven measured activation energies of eliminations from silanes, halodisilanes and germanes in the gas, r²SCAN+rVV10 with zero-point terms was off by 0.18 eV on average (8%), and missed our mark on the changes between like reactions (0.28 eV off, or about 100% of their mean size). On those molecules ωB97M-V (7%) and CCSD(T) (5%) met our marks. The highest step of one atom's removal didn't predict the measured activation energies of eight whole etches of Si and SiO₂, and missed our mark. Three of those, all by halogens or their atoms, had a stage for which no path to a stable product was found, and the other five were off by 0.8 eV on average (about 80%). RPBE has no dispersion term, so can put a state that dispersion binds, as it does a large adsorbed molecule, far too high. The methods' agreement is therefore also counted without it. A value “on a cluster” is a hybrid's on the slab, corrected to the named method on a cluster that is cut from it, and so isn't independent of that hybrid's."}], "members": [{"member": "HF", "r²SCAN+rVV10": -1.48, "HSE06-D3(BJ)": -1.37, "rev-vdW-DF2": -1.39, "RPBE": -0.67, "ωB97M-V": -1.31}, {"member": "H₂O", "note": "Its own record lists a doubt.", "r²SCAN+rVV10": -1.36, "CCSD(T) on a cluster": -1.2, "HSE06-D3(BJ)": -1.29, "rev-vdW-DF2": -1.28, "ωB97M-V": -1.21}]}, {"quantity": "the reaction energy, in eV", "methods_and_checks": [{"for": ["HF"], "about": "Plane-wave PAW DFT on slabs in the DFT code, with no zero-point terms. A learned potential proposed the structures, r²SCAN+rVV10 converged them, and any other method is a single point on those. Where 17 saddles from the same search were set against experiments, mostly for small molecules on silicon and metals, r²SCAN+rVV10's energy from the gas was off by 0.38 eV on average (70% of their mean size), and too low in 16. Against seven measured activation energies of eliminations from silanes, halodisilanes and germanes in the gas, r²SCAN+rVV10 with zero-point terms was off by 0.18 eV on average (8%), and missed our mark on the changes between like reactions (0.28 eV off, or about 100% of their mean size). On those molecules ωB97M-V (7%) and CCSD(T) (5%) met our marks. The highest step of one atom's removal didn't predict the measured activation energies of eight whole etches of Si and SiO₂, and missed our mark. Three of those, all by halogens or their atoms, had a stage for which no path to a stable product was found, and the other five were off by 0.8 eV on average (about 80%). RPBE has no dispersion term, so can put a state that dispersion binds, as it does a large adsorbed molecule, far too high. The methods' agreement is therefore also counted without it."}, {"for": ["H₂O"], "about": "Plane-wave PAW DFT on slabs in the DFT code, with no zero-point terms. A learned potential proposed the structures, r²SCAN+rVV10 converged them, and any other method is a single point on those. Where 17 saddles from the same search were set against experiments, mostly for small molecules on silicon and metals, r²SCAN+rVV10's energy from the gas was off by 0.38 eV on average (70% of their mean size), and too low in 16. Against seven measured activation energies of eliminations from silanes, halodisilanes and germanes in the gas, r²SCAN+rVV10 with zero-point terms was off by 0.18 eV on average (8%), and missed our mark on the changes between like reactions (0.28 eV off, or about 100% of their mean size). On those molecules ωB97M-V (7%) and CCSD(T) (5%) met our marks. The highest step of one atom's removal didn't predict the measured activation energies of eight whole etches of Si and SiO₂, and missed our mark. Three of those, all by halogens or their atoms, had a stage for which no path to a stable product was found, and the other five were off by 0.8 eV on average (about 80%). RPBE has no dispersion term, so can put a state that dispersion binds, as it does a large adsorbed molecule, far too high. The methods' agreement is therefore also counted without it. A value “on a cluster” is a hybrid's on the slab, corrected to the named method on a cluster that is cut from it, and so isn't independent of that hybrid's."}], "members": [{"member": "HF", "note": "It's to the lowest product found. The path's own is -0.90 eV in r²SCAN+rVV10.", "r²SCAN+rVV10": -0.99, "HSE06-D3(BJ)": -0.75, "rev-vdW-DF2": -0.86, "RPBE": -0.37, "ωB97M-V": -1.01}, {"member": "H₂O", "note": "Its own record lists a doubt. It's to the lowest product found. The path's own is -0.45 eV in r²SCAN+rVV10.", "r²SCAN+rVV10": -0.61, "CCSD(T) on a cluster": -0.53, "HSE06-D3(BJ)": -0.4, "rev-vdW-DF2": -0.5, "RPBE": 0.08, "ωB97M-V": -0.63}], "agreement": {"margin": 0.03, "all methods but RPBE and CCSD(T) on a cluster": {"on_each_member's_sign": {"agree": 2, "disagree": 0}, "on_each_pair's_order": {"agree": 1, "disagree": 0}}, "all methods": {"on_each_member's_sign": {"agree": 1, "disagree": 1}, "on_each_pair's_order": {"agree": 1, "disagree": 0}}, "HSE06-D3(BJ) against r²SCAN+rVV10": {"on_each_member's_sign": {"agree": 2, "disagree": 0}, "on_each_pair's_order": {"agree": 1, "disagree": 0}, "mean_difference": 0.225, "mean_absolute_difference_as_percent_of_the_mean_size": 28.1, "mean_absolute_difference_in_changes_between_members_as_percent_of_their_mean_size": 7.9}, "rev-vdW-DF2 against r²SCAN+rVV10": {"on_each_member's_sign": {"agree": 2, "disagree": 0}, "on_each_pair's_order": {"agree": 1, "disagree": 0}, "mean_difference": 0.12, "mean_absolute_difference_as_percent_of_the_mean_size": 15.0, "mean_absolute_difference_in_changes_between_members_as_percent_of_their_mean_size": 5.3}, "ωB97M-V against r²SCAN+rVV10": {"on_each_member's_sign": {"agree": 2, "disagree": 0}, "on_each_pair's_order": {"agree": 1, "disagree": 0}, "mean_difference": -0.02, "mean_absolute_difference_as_percent_of_the_mean_size": 2.5, "mean_absolute_difference_in_changes_between_members_as_percent_of_their_mean_size": 0.0}, "RPBE against r²SCAN+rVV10": {"on_each_member's_sign": {"agree": 1, "disagree": 1}, "on_each_pair's_order": {"agree": 1, "disagree": 0}, "mean_difference": 0.655, "mean_absolute_difference_as_percent_of_the_mean_size": 81.9, "mean_absolute_difference_in_changes_between_members_as_percent_of_their_mean_size": 18.4}}}]}